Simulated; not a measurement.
{"formula": "YAgSnS3", "space_group": "Pnma", "property": "Bader charges", "method": {"name": "r²SCAN, with Bader's analysis of the density", "program": "our DFT code", "known_error": "In our tests on over 100 crystals, our DFT code's and VASP's mean charges of an element differed by 0.01 e in the median, and by about 0.3 e at most, in perchlorates, where our DFT code's match a calculation with all the electrons."}, "notes": ["Sites are numbered by element in the order of the structure's list, and are given only where an element's atoms differ by 0.05 e or more.", "A Bader charge is not an oxidation state: in a salt it's usually smaller, and in an alloy it also counts how the atoms share the space.", "Our own script averages the atoms' charges, and gives any maximum of the density on a bond between two like atoms of a non-metal or metalloid to those atoms.", "The values leave out spin–orbit coupling.", "The remaining notes are on the crystal's structure and ground state.", "r²SCAN puts Cu's and Ag's filled d levels too high, so such a compound's gap is typically 0.6 to 1.1 eV too narrow, and can close."], "structure": {"cell": {"a": 8.506, "b": 3.996, "c": 16.629}, "sites": [["Ag", "4c", 0.0953, 0.25, 0.1092], ["Y", "4c", 0.1823, 0.25, 0.4403], ["Sn", "4c", 0.1693, 0.25, 0.7411], ["S", "4c", 0.0986, 0.25, 0.8945], ["S", "4c", 0.1302, 0.25, 0.2772], ["S", "4c", 0.3621, 0.25, 0.0498]], "relaxed_in": "r²SCAN", "starting_structure": "a calculated one from the Open Quantum Materials Database"}, "values": {"mean_charges_e": {"Ag": 0.41, "Y": 2.02, "Sn": 1.06, "S": -1.16}, "charges_of_unlike_sites_e": {"S1": -1.13, "S2": -1.12, "S3": -1.23}, "mean_basin_volumes_Å3": {"Ag": 20.8, "Y": 15.4, "Sn": 23.8, "S": 27.1}}, "ground_state": {"method": "r²SCAN", "program": "our DFT code", "energy_above_hull_meV_per_atom": 59, "magnetic_order": "none"}, "run_times": {"this_property": ["Our DFT code, r²SCAN single point with Bader charges (24 atoms, 80 k-points): 16 s on 16 vCPUs (Intel Xeon)."]}}